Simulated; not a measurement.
{"formula": "Sr2MgBiSb", "space_group": "Cmc2_1", "property": "point defect", "of": {"defect": "Bi on Sb's site"}, "method": {"name": "DD-RSH-CAM supercell at one k-point, with the atoms held where r²SCAN+rVV10 left them after a search in PBEsol, and corrected for its size", "program": "VASP 6.6.1, with our DFT code for the band gap and the permittivities, and pydefect 0.10.1 for the correction"}, "notes": ["Charges from +2 to −2 were calculated, in a supercell of 50 atoms whose images lie 12.2 Å apart. There, at one mean-value k-point, away from Γ, VASP relaxed 15 defect structures with PBEsol, and then, with r²SCAN+rVV10, the best at each charge that the defect held. A relaxation stops, often at its first step in the second functional, once it is predicted to gain under 4 meV more in the first or 8 meV in the second, and that gain is counted. One that runs out of steps may have up to 50 meV left. The size correction (after Kumagai and Oba) uses a static permittivity of 14.9 to 15.8 by axis.", "An electron that might trap itself beside it wasn't sought. Only the nearest neighbours are listed, so longer bonds may be left out.", "The remaining notes are on the crystal's structure and ground state.", "Without spin–orbit coupling, the gap in r²SCAN+rVV10 of a compound of Pb, Bi or Po can be far wider than the real one, as it is in PbTe and Bi₂Te₃.", "With spin–orbit coupling a gap in r²SCAN+rVV10 is usually too narrow, so it needn't be nearer the real one than the gap without."], "values": {"host_band_gap_eV": 1.25, "stable_charges": [0], "transition_levels": []}, "structure": {"cell": {"a": 4.822, "b": 18.128, "c": 7.845}, "sites": [["Sr", "4a", 0, 0.0262, 0], ["Sr", "4a", 0, 0.1993, 0.3149], ["Mg", "4a", 0, 0.4051, 0.1557], ["Bi", "4a", 0, 0.173, 0.7501], ["Sb", "4a", 0, 0.4371, 0.7875]], "relaxed_in": "r²SCAN+rVV10", "starting_structure": "a calculated one from the Open Quantum Materials Database"}, "ground_state": {"method": "r²SCAN+rVV10", "program": "our DFT code", "energy_above_hull_meV_per_atom": 0, "magnetic_order": "none"}, "notes_on_the_results": {"notes": ["VASP then ran DD-RSH-CAM on one of the defect's structures and on the perfect cell, with the atoms held. Those are the states that were stable in r²SCAN or might become so, and the hybrid hasn't tested any other charge. The valence-band top is the perfect cell's highest level, moved by r²SCAN's step from its k-point to the true top, and the gap of 1.2 eV is DD-RSH-CAM's by our DFT code. These values leave out spin–orbit coupling, which narrows the ground state's gap by 0.34 eV. DD-RSH-CAM's share of exact exchange falls from 100% at short range to 11% at long range, which is the inverse of the crystal's electronic permittivity, and is half way between at 0.4 Å.", "The defect is neutral at every Fermi level, with no level found in the gap. No positive state was found to be stable in the gap. No negative state was found to be stable in the gap.", "Counting from the valence-band top, the study from r²SCAN+rVV10's energies, in HSE06's gap of 1.2 eV, has no level in the gap.", "At a charge of 0, it has 2 Mg at 3.01 to 3.11 Å and 6 Sr at 3.38 to 3.46 Å, where Sb had 2 Mg at 2.95 to 3.04 Å and 6 Sr at 3.35 to 3.46 Å."], "on_the_method": {"known_error": "This sort of defect wasn't checked systematically, but donors' levels deeper than 0.1 eV were 0.4 eV from measured ones on average, and anion vacancies' 0.2 eV."}}, "run_times": {"this_property": ["Our DFT code, r²SCAN DFPT permittivity and Born charges with their ground state (10 atoms, 80 k-points, 270-point k-mesh for the density and further k-points of its own for the field's response): 85 s on 16 vCPUs (AMD EPYC).", "Our DFT code, RPA@r²SCAN dielectric matrix at one q-point with its ground state (10 atoms, 3 k-points, 1,431 empty bands, 150 eV screening cutoff): 34 s on 16 vCPUs (AMD EPYC).", "Our DFT code, DD-RSH-CAM single point (10 atoms, 48 k-points): 88 s on 16 vCPUs (AMD EPYC).", "Our DFT code, DD-RSH-CAM's screened stand-in single point with band energies (10 atoms, 48 k-points, bands at 1 k-point): 94 s on 16 vCPUs (AMD EPYC).", "Our DFT code, r²SCAN single point, 2 runs (10 atoms): 14 s (36 k-points) and 28 s (144 k-points) on 4 vCPUs (AMD EPYC).", "Our DFT code, r²SCAN single point with band energies, 2 runs (10 atoms, 36 k-points): 17 s (bands at 17 k-points) and 34 s (bands at 62 k-points) on 4 vCPUs (AMD EPYC).", "Our DFT code, HSE06 single point with band energies (10 atoms, 48 k-points, bands at 1 k-point): 2.0 min on 16 vCPUs (AMD EPYC).", "Our DFT code, r²SCAN single point with band energies (10 atoms, 48 k-points, bands at 4 k-points): 8 s on 4 vCPUs (AMD EPYC).", "Our DFT code, r²SCAN DFPT Γ-point phonons, permittivity and Born charges with their ground state (10 atoms, 80 k-points, 270-point k-mesh for the density and further k-points of its own for the field's response): 1.7 min on 16 vCPUs (AMD EPYC).", "pydefect, finite-size charge corrections, 12 runs: 2 s each on 4 vCPUs, summing to 24 s.", "Its runs, timed or not, include those on the perfect crystal, and the semilocal search for the defect's structures."]}}